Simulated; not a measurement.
{"formula": "CoInTiS3", "space_group": "P2_1/m", "property": "magnetic ordering temperature, exchange couplings and magnons", "method": {"name": "r²SCAN linear response, with a classical Monte Carlo", "program": "The DFT code and UppASD 6.0.2"}, "notes": ["These values belong to the calculated collinear order, which may well not be the real one, and another order would have others.", "The spins are turned slightly, with all the electrons free to relax, and the energy is mapped on E = −Σ J e·e over pairs of unit vectors, so a positive J favours parallel spins.", "The model leaves out anisotropy, which can hold a collinear order against a small gain.", "The Curie–Weiss temperature is much rougher than an ordering temperature, and can have the wrong sign where couplings compete.", "A coupling's neighbours are the number of such pairs that an atom of its first site has, on average.", "With the same couplings, quantum spins S would have mean-field and Curie–Weiss temperatures (S + 1)/S times as large as these classical ones.", "The remaining notes are on the crystal's structure and ground state.", "A non-collinear magnetic order, of which none was calculated, may be lower.", "r²SCAN's large moments can open a gap in a chalcogenide or pnictide of Fe, Co or Ni that is really a metal, as FeSe is, though a real gap may also be over twice as wide.", "r²SCAN can choose the wrong magnetic order, or give one to a crystal that really has none.", "r²SCAN puts the magnetic metals Cr, Fe and Co too low in energy beside many of their compounds, so this crystal's energy above the hull may be too high."], "caution": "Some of these results are doubtful; see the notes after them.", "values": {"neel_temperature_K": null, "mean_field_temperature_K": null, "curie_weiss_temperature_K": -365, "model_keeps_the_order": false, "magnon_bandwidth_meV": null, "mean_spins_with_what_they_induce_μB": {"Co": 1.7}, "chief_couplings": [{"pair": "Co–Co", "distance_Å": 2.73, "neighbours": 2, "spins": "opposed", "J_meV": -34.2}, {"pair": "Co–Co", "distance_Å": 3.5, "neighbours": 2, "spins": "parallel", "J_meV": -16.0}, {"pair": "Co–Co", "distance_Å": 5.65, "neighbours": 2, "spins": "opposed", "J_meV": 3.5}, {"pair": "Co–Co", "distance_Å": 8.24, "neighbours": 2, "spins": "opposed", "J_meV": -0.17}, {"pair": "Co–Co", "distance_Å": 8.36, "neighbours": 2, "spins": "opposed", "J_meV": -0.28}]}, "structure": {"cell": {"a": 7.755, "b": 3.497, "c": 10.031, "beta": 115.28}, "sites": [["Co", "2e", 0.0627, 0.25, 0.1158], ["In", "2e", 0.3269, 0.25, 0.7814], ["Ti", "2e", 0.7115, 0.25, 0.6643], ["S", "2e", 0.0783, 0.25, 0.3425], ["S", "2e", 0.5457, 0.25, 0.3847], ["S", "2e", 0.7686, 0.25, 0.9173]], "relaxed_in": "r²SCAN", "starting_structure": "a calculated one from the Alexandria database"}, "ground_state": {"method": "r²SCAN", "program": "dft", "energy_above_hull_meV_per_atom": 73, "magnetic_order": "antiferromagnetic"}, "notes_on_the_results": {"notes": ["In this calculation it is an insulator. The moment on Ti (0.15 μB) counts as induced, and not as a spin. Induced moments are by Hirshfeld's partitioning.", "All of one atom's couplings add up to: Co +31.7 meV. In such a sum each counts as positive where it favours this order. The model fades them out between 7 and 14 Å, and each sum is of the faded ones, though the chief couplings are given whole. In the model, parallel spins lie 63 meV per spin above this order, with the structure held.", "Cooled in UppASD, the model ends in a spiral or canted state, 13 meV per spin below this order. That gain is 45.0% of the cooled state's energy. In that state the Co–Co pairs at 2.73 Å that are opposed in this order have a mean cosine of −0.50, and the Co–Co pairs at 3.50 Å that are parallel in this order have a mean cosine of −0.50.", "In a classical Monte Carlo (UppASD) the cooled state orders at 30 K, against 223 K in mean field. Since that state isn't the collinear order that was calculated, neither of its temperatures is given as a value. Couplings from small turns may not hold so far from the calculated order, so they suggest only that turning some spins would lower it. Its couplings of over a twentieth of the strongest join the spins only into chains. The Monte Carlo's figure then rests on what little holds the order together, and on the shape of the sample that was simulated, so it isn't given as a value. Whether and where the real crystal orders would also depend on quantum fluctuations and on the anisotropy, which is left out.", "The response is on a k-mesh of 120 points, with a smearing of 0.05 eV.", "The remaining notes are on the crystal's structure and ground state.", "The crystal's relaxation moved far from the starting structure."]}, "run_times": {"this_property": ["r²SCAN single point (12 atoms, 60 k-points, spin-polarised, light settings): 18 s on 4 vCPUs (AMD EPYC).", "r²SCAN single point with exchange couplings (12 atoms, 120 k-points, spin-polarised): 6.5 min on 16 vCPUs (Intel Xeon).", "UppASD, classical Heisenberg Monte Carlo temperature scan with the model's ground state (2 spins and 84 couplings per cell, supercells of some thousands of spins): 2.0 min on 2 vCPUs (AMD EPYC).", "Together these used 1.8 vCPU-hours."]}}